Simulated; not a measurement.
{"formula": "Ba3ZnFe2O9", "space_group": "P-3m1", "property": "electric field gradients and quadrupole couplings", "method": {"name": "r²SCAN+U (U = 2.5 eV on Fe)", "program": "dft", "known_error": "In our tests on 74 crystals, none a known magnet or with a U, 83 quadrupole couplings lay typically 10% from the measured ones, but small ones can be far off, and in four salts with nearly degenerate d orbitals Fe's Mössbauer splittings were mostly 1.6 to 3 times too large."}, "notes": ["The gradients are for atoms at rest. Vzz is the tensor's principal value of largest size. A coupling is the size of eQVzz/h, for the isotope's tabulated quadrupole moment Q (Stone, IAEA, INDC(NDS)-0833, 2021). A site's number counts its element's sites in the structure's order.", "The gradients are those of the magnetic state, whose order, uneven filling of the orbitals or slight distortion can give a site a gradient or an asymmetry that the structure's symmetry forbids. Where it makes a site's atoms differ, the largest is given. An NQR line leaves out the hyperfine field of that order, which would split it.", "The remaining notes are on the crystal's structure and ground state.", "r²SCAN+U can choose the wrong magnetic order, or give one to a crystal that really has none."], "caution": "Some of these results are doubtful; see the notes after them.", "structure": {"cell": {"a": 5.614, "c": 6.894}, "sites": [["Ba", "1a", 0, 0, 0], ["Ba", "2d", "1/3", "2/3", 0.3326], ["Zn", "1b", 0, 0, 0.5], ["Fe", "2d", "1/3", "2/3", 0.8293], ["O", "3e", 0.5, 0, 0], ["O", "6i", 0.1743, 0.8257, 0.6777]], "relaxed_in": "r²SCAN+U (U = 2.5 eV on Fe)", "starting_structure": "a calculated one from the Alexandria database"}, "values": {"sites": {"Ba1": {"Vzz_1e21_V_per_m2": 0.32, "asymmetry": 0.0, "isotope": "137Ba", "quadrupole_coupling_size_MHz": 1.84, "highest_NQR_line_MHz": 0.922}, "Ba2": {"Vzz_1e21_V_per_m2": 0.05, "asymmetry": 0.0, "isotope": "137Ba", "quadrupole_coupling_size_MHz": 0.295, "highest_NQR_line_MHz": 0.148}, "Zn": {"Vzz_1e21_V_per_m2": -0.01}, "Fe": {"Vzz_1e21_V_per_m2": 0.27, "asymmetry": 0.0}, "O1": {"Vzz_1e21_V_per_m2": 13.8, "asymmetry": 0.01, "isotope": "17O", "quadrupole_coupling_size_MHz": 8.56, "highest_NQR_line_MHz": 2.57}, "O2": {"Vzz_1e21_V_per_m2": 14.4, "asymmetry": 0.0, "isotope": "17O", "quadrupole_coupling_size_MHz": 8.91, "highest_NQR_line_MHz": 2.67}}}, "ground_state": {"method": "r²SCAN+U", "program": "dft", "energy_above_hull_meV_per_atom": 84, "magnetic_order": "ferromagnetic"}, "notes_on_the_results": {"notes": ["At Zn, a coarser mesh of k-points changes the gradient by 53%.", "At Ba1, Ba2, Fe, O1 and O2, a coarser mesh of k-points may change the gradient by up to a quarter, or by 0.04 × 10²¹ V/m² where it is small.", "At Zn the asymmetry comes out as 0.00, with Vzz along c, and 67Zn's coupling and highest NQR line as 0.041 and 0.012 MHz. Only Vzz is given as a value, and it shows only that the gradient is near zero, since in a metal so small a one may be mostly the k-mesh's noise.", "The remaining notes are on the crystal's structure and ground state.", "The electrons with a U may settle in several states, and this is the lowest that a search found in this cell.", "The crystal comes out as a metal with its U, which suits insulators: a U favours moments, and an order of charges or orbitals that would open a gap can be missed."]}, "run_times": {"this_property": ["r²SCAN+U single point with electric field gradients, 2 runs (15 atoms, spin-polarised): 25 s (525 k-points) and 53 s (1,152 k-points) on 16 vCPUs (AMD EPYC)."]}}